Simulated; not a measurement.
{"formula": "Na4BiPu3S8", "space_group": "R-3m", "property": "magnetic ordering temperature, exchange couplings and magnons", "method": {"name": "r²SCAN fit to collinear orders' energies, with a classical Monte Carlo", "program": "The DFT code and UppASD 6.0.2", "known_error": "Our tests had too few crystals with such spins to give its error."}, "notes": ["These values belong to the calculated collinear order, which may well not be the real one, and another order would have others.", "The couplings are from the energies of collinear orders, with the relaxed crystal held. 14 runs were made, in cells of up to 32 atoms. The k-meshes have 24 to 64 points.", "The Curie–Weiss temperature is much rougher than an ordering temperature, and can have the wrong sign where couplings compete.", "With the same couplings, quantum spins S would have mean-field and Curie–Weiss temperatures (S + 1)/S times as large as these classical ones.", "The remaining notes are on the crystal's structure and ground state.", "A partly filled 5f shell has several states in r²SCAN, and a calculation can end in one that is up to 0.1 eV per atom above the lowest, with another gap and another ranking of the magnetic orders.", "r²SCAN puts the filled 5f levels of plutonium too high and the empty ones too low, so the real gap may be much wider than r²SCAN's.", "With spin–orbit coupling a gap in r²SCAN is usually too narrow, so it needn't be nearer the real one than the gap without.", "r²SCAN can choose the wrong magnetic order, or give one to a crystal that really has none."], "caution": "Some of these results are doubtful; see the notes after them.", "values": {"curie_temperature_K": null}, "structure": {"cell": {"a": 8.166, "c": 19.848}, "sites": [["Na", "3a", 0, 0, 0], ["Na", "9e", 0.5, 0, 0], ["Bi", "3b", 0, 0, 0.5], ["Pu", "9d", 0.5, 0, 0.5], ["S", "6c", 0, 0, 0.2436], ["S", "18h", 0.1654, 0.8346, 0.0889]], "relaxed_in": "r²SCAN", "starting_structure": "a calculated one from the Alexandria database"}, "ground_state": {"method": "r²SCAN", "program": "dft", "energy_above_hull_meV_per_atom": 0, "magnetic_order": "ferromagnetic", "kind_of_order_is_decided_in_this_method": false}, "notes_on_the_results": {"notes": ["Because of the f moments of Pu, none of the figures below is given as a value.", "They are fitted to E = −Σ J e·e over pairs of unit vectors, so a positive J favours parallel spins. There are 7 couplings, out to 8.2 Å, which take in those of longer bonds. Of the couplings, 3 are too small to tell from none, and taken as none. The fit misses the energies by 0.08 meV per spin, where those energies span 22 meV per spin. The spins are Pu 5.0 μB, by the orders' net moments. Spin–orbit coupling is left out, and the functional describes the f moments of Pu badly, so what follows may be far from the truth.", "The chief couplings in meV, each with the first atom's number of such neighbours: Pu–Pu +7.53 (4 at 4.08 Å), +0.05 (4 at 7.02 Å), +0.63 (4 at 8.17 Å), −0.19 (2 at 8.17 Å).", "All of one atom's couplings add up to: Pu +32.4 meV.", "In the model this order is stable against every small turn, so no spiral, canting or other order lies lower.", "In a classical Monte Carlo (UppASD) it orders at 63 K, against 125 K in mean field. In one direction its order has next to no stiffness, since its layers or chains are hardly coupled or since couplings cancel, and a lone layer or chain of such spins never quite orders. So the Monte Carlo's figure is only an estimate: the temperature at which the order spreads across the finite sample that was simulated, or across one of its layers. Whether and where the real crystal orders would depend on its anisotropy and on quantum fluctuations, which are left out. The Curie–Weiss temperature is +125 K for these classical spins.", "Magnons, by UppASD's linear spin-wave theory without anisotropy: their band is 19 meV wide, and the stiffness D of ħω = Dq² is 19 meV Å², the geometric mean of three principal values that run from 1.6 to 64. That is an exchange stiffness A of 0.30 pJ/m.", "The remaining notes are on the crystal's structure and ground state.", "The ground state's moments on plutonium are the spins alone, without the orbital moments that spin–orbit coupling brings. The real moments on plutonium, and their order, may be quite different, or they may vanish.", "The magnetic order is undecided, since the lowest states are too close to rank with confidence."]}, "run_times": {"this_property": ["r²SCAN single point, 13 runs (spin-polarised): from 42 s (32 atoms, 36 k-points) to 10 min (32 atoms, 24 k-points) on 16 vCPUs (Intel Xeon), summing to 39 min.", "r²SCAN single point (16 atoms, 4×4×4 k-mesh, spin-polarised): 94 s on 4 vCPUs (Intel Xeon).", "UppASD, classical Heisenberg Monte Carlo temperature scan with the model's ground state and spin waves (3 spins and 21 couplings per cell, supercells of some thousands of spins): 35 s on 16 vCPUs (AMD EPYC).", "Together these used 11 vCPU-hours."]}}